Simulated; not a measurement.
{"series": "Loss of hfac from Al(hfac)Z2 as a radical, in the gas", "what_changes": "the ligand Z, which stays", "about": "These values are gathered from the members' own records, and the series may have further members that aren't given here. A pair of members is compared in the methods that have both. The methods disagree on it if two put it in opposite orders, each by more than any stated margin, and it's otherwise too close to tell if one is within that margin. Signs are counted likewise. A percentage is null where the mean size is within the margin. Agreement between methods doesn't show that they're right.", "quantities": [{"quantity": "the reaction's enthalpy at 298 K, in kJ/mol", "methods_and_checks": ["Single points, in Gaussian bases, on PBE0-D3(BJ) structures, with shared vibrational and spin–orbit terms. CCSD(T) is in a triple-zeta basis, with MP2's correction to quadruple zeta. A member may never have been made. The check that follows covers only the members that are marked as within it. On 36 measured main-group bond enthalpies (nearly all to H, halogens or alkyls, and none of them to Ga or In), ωB97M-V is off by a mean of 10 kJ/mol (3.1%), and passes the marks that were set beforehand."], "members": [{"member": "AlMe2(hfac) (Z = Me)", "ωB97M-V": 589.5, "PBE0-D3(BJ)": 567.1, "r²SCAN-D4": 571.6, "ωB97M(2)": 585.0, "CCSD(T)": 582.1}, {"member": "AlCl2(hfac) (Z = Cl)", "ωB97M-V": 577.7, "PBE0-D3(BJ)": 558.2, "r²SCAN-D4": 562.2, "ωB97M(2)": 573.4, "CCSD(T)": 574.2}, {"member": "Al(hfac)3 (Z = hfac, hexafluoroacetylacetonato)", "note": "The DFT code warned of Al(hfac)2 in ωB97M-V (changed spin), so that method's value is less sure. The DFT code warned of Al(hfac)2 in ωB97M(2) (changed spin), so that method's value is less sure. The DFT code warned of Al(hfac)2 in r²SCAN-D4 (changed spin), so that method's value is less sure.", "ωB97M-V": 461.6, "PBE0-D3(BJ)": 402.8, "r²SCAN-D4": 393.1, "ωB97M(2)": 460.6}], "agreement": {"margin": 4.0, "all methods": {"on_each_member's_sign": {"agree": 3, "disagree": 0}, "on_each_pair's_order": {"agree": 3, "disagree": 0}}, "PBE0-D3(BJ) against ωB97M-V": {"on_each_member's_sign": {"agree": 3, "disagree": 0}, "on_each_pair's_order": {"agree": 3, "disagree": 0}, "mean_difference": -33.6, "mean_absolute_difference_as_percent_of_the_mean_size": 6.2, "mean_absolute_difference_in_changes_between_members_as_percent_of_their_mean_size": 30.7}, "r²SCAN-D4 against ωB97M-V": {"on_each_member's_sign": {"agree": 3, "disagree": 0}, "on_each_pair's_order": {"agree": 3, "disagree": 0}, "mean_difference": -34.0, "mean_absolute_difference_as_percent_of_the_mean_size": 6.3, "mean_absolute_difference_in_changes_between_members_as_percent_of_their_mean_size": 41.4}, "ωB97M(2) against ωB97M-V": {"on_each_member's_sign": {"agree": 3, "disagree": 0}, "on_each_pair's_order": {"agree": 3, "disagree": 0}, "mean_difference": -3.27, "mean_absolute_difference_as_percent_of_the_mean_size": 0.6, "mean_absolute_difference_in_changes_between_members_as_percent_of_their_mean_size": 2.7}, "CCSD(T) against ωB97M-V": {"on_each_member's_sign": {"agree": 2, "disagree": 0}, "on_each_pair's_order": {"agree": 1, "disagree": 0}, "mean_difference": -5.45, "mean_absolute_difference_as_percent_of_the_mean_size": 0.9, "mean_absolute_difference_in_changes_between_members_as_percent_of_their_mean_size": 33.1}}}]}